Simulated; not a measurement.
{"reaction": "Al(iBu)3 + H2O → Al(iBu)2(OH) + isobutane", "what": "Exchange of iBu in triisobutylaluminium (TIBA) with H2O, in the gas", "ligands": {"iBu": "isobutyl", "OH": "hydroxo"}, "about": "Each species is calculated as one uncharged molecule in vacuum, in its lowest form found, whatever its form in a real solid, liquid or vapour. Molecules are chosen to fill series, and some have never been made.", "series": ["Exchange of X in AlX3 with H2O, in the gas", "Exchange of iBu in Al(iBu)3 with a co-reactant, in the gas"], "method": {"program": "The DFT code, in Gaussian basis sets, with all electrons and scalar relativity (X2C).", "structures": "Shapes, conformers and spins were searched with the learned potential OrbMol-v2. The lowest few of each spin were then relaxed in PBE0-D3(BJ), which also gave the harmonic vibrations. That used x2c-TZVPPall on C and H, and the energies' basis on other atoms.", "energies": "Single points on those structures, each with a search for lower electronic states, in x2c-TZVPPall (quadruple zeta from K on) with added diffuse functions, and with no counterpoise correction. Open shells are unrestricted, and so is a singlet where that lowers it. Each species has the spin that is lowest in ωB97M-V, which is the main method. ωB97M(2) is a double hybrid.", "CCSD(T)": "On restricted Hartree–Fock orbitals, in x2c-TZVPPall, plus MP2's change on going to x2c-QZVPPall with added diffuse functions. Hf to Hg instead have cc-pwCVTZ-PP and cc-pwCVQZ-PP, with core potentials. The valence is correlated, with any shells just under it, and the rest is frozen. It isn't extrapolated to a complete basis.", "thermal_terms": "An ideal gas at 1 bar, of rigid rotors with PBE0-D3(BJ)'s unscaled harmonic vibrations. The entropy of modes under about 100 cm⁻¹ is damped by Grimme's formula. Only one conformer counts, so entropies and free energies of floppy molecules are rough. All the methods share these terms, and the spin–orbit shift.", "charges_and_bond_orders": "Intrinsic charges and spin populations come from the DFT code's own form of intrinsic atomic orbitals, and bond orders are Wiberg–Mayer indices in similar orbitals.", "spin_orbit_coupling": "Only degenerate radicals' first-order lowering is counted, from their PBE0 orbitals, or for a free atom from the DFT code's built-in PBE atom."}, "check_against_measurements": "This reaction counts as unchecked, as the check had too few cases like it. On 30 measured exchange enthalpies (nearly all the mean, per ligand, of replacing all of a centre's halides, methyls or hydrides with HF or water), ωB97M-V is off by a mean of 5 kJ/mol (11%), and passes the marks that were set beforehand.", "check_of_the_search": "Of 139 random reactions that were searched again, with 2.5 times the effort and other random starts, 0 of 263 species and 2 of 32 saddles came out over 4 kJ/mol lower. The largest fall in a barrier was 41 kJ/mol (13%). The reaction enthalpies moved by a mean of 0.1 kJ/mol (0.04%). That leaves out 1 whose repeat hadn't ended.", "products_less_reactants": {"enthalpy_at_298_K_kJ_per_mol": {"ωB97M-V": -143.1, "PBE0-D3(BJ)": -138.0, "r²SCAN-D4": -149.1, "ωB97M(2)": -145.5, "CCSD(T)": -146.2}, "agreement": "The 5 values agree on its sign. They span 11 kJ/mol, or 8% of ωB97M-V's.", "its_parts_kJ_per_mol": {"ωB97M-V electronic energy": -146.9, "spin–orbit shift": 0.0, "PBE0-D3(BJ) zero-point energy": 8.4, "heating to 298 K": -4.6}, "PBE0-D3(BJ)_entropy_at_298_K_J_per_mol_K": 30, "ωB97M-V_Gibbs_energy_at_1_bar_kJ_per_mol": {"298 K": -152, "500 K": -161, "700 K": -169}, "D3(BJ)_dispersion's_part_of_PBE0's_value_kJ_per_mol": 11.3}, "barrier": {"path": "One step, in the reactant's spin, in which one molecule of the co-reactant binds to the centre, and passes a hydrogen to the leaving ligand's donor atom. No other mechanism was searched, and one may be faster. Any complex of the two reactants isn't calculated here. Where a Lewis acid meets a base such as NH3 or H2O, the barrier from their complex can be higher by 100 kJ/mol or more.", "search": "It's the lowest found in 48 tries with the learned potential OrbMol-v2, refined in PBE0-D3(BJ). Only the potential's own saddle, which lies close by, was followed downhill to both sides.", "check_against_measurements": "This kind of step is unchecked, as the check had no such case. A check on 9 measured activation energies (of β-hydride elimination from alkyls of B, Al and Ga, and of the decay of SiH4, Si2H6 and GeH4) missed its marks, as only 5 gave a saddle in PBE0. With ωB97M-V added for such saddles, 9 of the same cases give one, and ωB97M-V is off by a mean of 10 kJ/mol (6.3%), and most on Si2H6, whose saddle lies under its products. Its changes between like molecules are 83% off, and too few are clear for a verdict.", "notes": ["The saddle lies below the separate reactants, which first bind to each other."], "from_the_separate_reactants_to_the_saddle_without_tunnelling": {"enthalpy_at_298_K_kJ_per_mol": {"ωB97M-V": -9.7, "PBE0-D3(BJ)": -18.7, "r²SCAN-D4": -28.8, "ωB97M(2)": -6.2, "CCSD(T)": -7.5}, "agreement": "The 5 values agree on its sign. They span 23 kJ/mol, or 234% of ωB97M-V's.", "its_parts_kJ_per_mol": {"ωB97M-V electronic energy": -4.6, "spin–orbit shift": 0.0, "PBE0-D3(BJ) zero-point energy": 0.3, "heating to 298 K": -5.3}, "PBE0-D3(BJ)_entropy_at_298_K_J_per_mol_K": -144, "ωB97M-V_Gibbs_energy_at_1_bar_kJ_per_mol": {"298 K": 33, "500 K": 63, "700 K": 92}, "D3(BJ)_dispersion's_part_of_PBE0's_value_kJ_per_mol": -8.8}, "saddle_in_PBE0-D3(BJ)": {"imaginary_wavenumber_cm⁻¹": 1164, "breaking": [{"bond": "O–H", "length_Å": 1.168, "order": 0.46}, {"bond": "Al–C", "length_Å": 2.132, "order": 0.44}], "forming": [{"bond": "C–H", "length_Å": 1.519, "order": 0.31}, {"bond": "Al–O", "length_Å": 1.906, "order": 0.42}], "moving_hydrogen's_intrinsic_charge_e": 0.34, "centre's_intrinsic_charge_e": 1.13, "atoms_Å": "Al 0.000 0.000 0.000; C -4.278 0.432 0.676; C -2.900 -0.216 0.666; C -2.506 -0.648 2.072; C -1.840 0.704 0.053; H -5.040 -0.240 1.078; H -4.582 0.724 -0.332; H -4.269 1.336 1.293; H -2.964 -1.120 0.049; H -3.266 -1.289 2.524; H -1.566 -1.208 2.074; H -2.377 0.223 2.721; H -2.146 0.974 -0.967; H -1.836 1.653 0.609; C -0.521 -1.964 -2.586; C -0.449 -2.660 -1.233; C -0.001 -4.105 -1.401; C 0.457 -1.892 -0.267; H -0.931 -0.952 -2.499; H -1.153 -2.512 -3.289; H 0.476 -1.879 -3.027; H -1.463 -2.675 -0.814; H 0.031 -4.621 -0.440; H 1.005 -4.144 -1.831; H -0.669 -4.663 -2.063; H 0.473 -2.406 0.703; H 1.491 -1.943 -0.634; C 2.780 0.171 3.431; C 2.498 0.062 1.938; C 3.691 0.553 1.130; C 1.223 0.812 1.547; H 3.675 -0.390 3.712; H 1.943 -0.211 4.021; H 2.937 1.216 3.715; H 2.354 -0.999 1.703; H 3.533 0.425 0.057; H 4.601 0.014 1.403; H 3.869 1.617 1.316; H 0.398 0.499 2.211; H 1.326 1.876 1.805; O 1.074 1.173 -1.050; H 1.302 1.247 0.094; H 0.682 1.979 -1.392"}}, "rates": {"method": "Transition-state theory for this one path, with no tunnelling or recrossing, for a free precursor molecule in 100 Pa of the co-reactant. It's capped where the step or its reverse would outrun the collisions of hard spheres 5 Å across. Where the two bind by over about 90 kJ/mol, most of the precursor can be held as their complex, and reacts more slowly than this. It's the forward rate alone, in the high-pressure limit, so a small molecule at a reactor's pressure can be far slower, and a surface far faster. The rates aren't checked against measurements, and an error of 10 kJ/mol changes one 8-fold at 300 °C. The methods share their entropies, whose error can be tenfold too, and isn't in the spread.", "200 °C": {"log10_of_the_rate_per_s": {"ωB97M-V": 3.5, "PBE0-D3(BJ)": 4.5, "r²SCAN-D4": 5.6, "ωB97M(2)": 3.1, "CCSD(T)": 3.3}, "spread_across_methods_in_powers_of_ten": 2.5, "in_ωB97M-V": {"set_by": "the saddle", "ΔH_kJ_per_mol": -10, "log10_of_the_prefactor_of_exp(−ΔH/RT)_per_s": 2.4}}, "300 °C": {"log10_of_the_rate_per_s": {"ωB97M-V": 3.4, "PBE0-D3(BJ)": 4.2, "r²SCAN-D4": 5.1, "ωB97M(2)": 3.1, "CCSD(T)": 3.2}, "spread_across_methods_in_powers_of_ten": 2.1, "in_ωB97M-V": {"set_by": "the saddle", "ΔH_kJ_per_mol": -9, "log10_of_the_prefactor_of_exp(−ΔH/RT)_per_s": 2.5}}, "400 °C": {"log10_of_the_rate_per_s": {"ωB97M-V": 3.3, "PBE0-D3(BJ)": 4.0, "r²SCAN-D4": 4.8, "ωB97M(2)": 3.0, "CCSD(T)": 3.1}, "spread_across_methods_in_powers_of_ten": 1.8, "in_ωB97M-V": {"set_by": "the saddle", "ΔH_kJ_per_mol": -9, "log10_of_the_prefactor_of_exp(−ΔH/RT)_per_s": 2.6}}}, "species": [{"species": "Al(iBu)3", "name": "triisobutylaluminium (TIBA)", "formula": "C12H27Al", "spin": "singlet", "starts_relaxed": {"by the learned potential": 48, "by DFT, until clearly higher": 2}, "in_PBE0-D3(BJ)": {"bonds_to_the_centre": [{"ligand": "iBu", "count": 3, "distances_Å": {"Al–C": 1.97}, "bond_order": 0.81, "relaxed_force_constant_N_per_m": 215, "ligand's_intrinsic_charge_e": -0.36}], "angles_degrees": {"C–Al–C": [120]}, "centre's_charge_e": {"intrinsic": 1.08, "Bader": 2.28}, "dipole_moment_D": 0.19, "highest_filled_level_eV": -6.9, "orbital_gap_eV": 6.52, "zero_point_energy_kJ_per_mol": 953.1, "entropy_at_298_K_J_per_mol_K": 572, "strongest_harmonic_infrared_bands_[cm⁻¹,km/mol]": [[702, 161], [3019, 91], [3031, 95], [3085, 135], [3111, 259]], "atoms_Å": "Al 0.000 0.000 0.000; C -2.611 3.303 -1.027; C -1.334 2.544 -0.690; C -0.264 2.812 -1.739; C -1.582 1.040 -0.543; H -2.433 4.379 -1.105; H -3.377 3.141 -0.267; H -3.016 2.960 -1.984; H -0.963 2.927 0.268; H -0.072 3.880 -1.860; H 0.689 2.339 -1.475; H -0.572 2.416 -2.711; H -2.377 0.868 0.196; H -1.983 0.646 -1.486; C 0.515 -1.196 -3.051; C -0.245 -2.087 -2.078; C -0.120 -3.549 -2.486; C 0.232 -1.847 -0.643; H 0.375 -0.134 -2.823; H 0.189 -1.350 -4.082; H 1.588 -1.406 -3.006; H -1.306 -1.814 -2.138; H -0.684 -4.195 -1.810; H 0.927 -3.866 -2.450; H -0.486 -3.718 -3.502; H -0.306 -2.519 0.040; H 1.287 -2.142 -0.558; C 3.675 0.883 2.121; C 2.741 0.328 1.054; C 3.219 0.733 -0.334; C 1.291 0.767 1.275; H 4.705 0.546 1.973; H 3.359 0.576 3.119; H 3.675 1.977 2.096; H 2.783 -0.767 1.112; H 2.607 0.279 -1.122; H 4.253 0.430 -0.513; H 3.164 1.819 -0.456; H 0.974 0.492 2.291; H 1.237 1.863 1.249"}}, {"species": "H2O", "name": "water", "formula": "H2O", "smiles": "O", "spin": "singlet"}, {"species": "Al(iBu)2(OH)", "name": "hydroxodiisobutylaluminium", "formula": "C8H19AlO", "spin": "singlet", "starts_relaxed": {"by the learned potential": 40, "by DFT, until clearly higher": 3}, "in_PBE0-D3(BJ)": {"bonds_to_the_centre": [{"ligand": "iBu", "count": 2, "distances_Å": {"Al–C": 1.964}, "bond_order": 0.79, "relaxed_force_constant_N_per_m": 220, "ligand's_intrinsic_charge_e": -0.37}, {"ligand": "OH", "count": 1, "distances_Å": {"Al–O": 1.709}, "bond_order": 0.83, "relaxed_force_constant_N_per_m": 374, "ligand's_intrinsic_charge_e": -0.5}], "angles_degrees": {"C–Al–C": [122], "C–Al–O": [118, 120]}, "centre's_charge_e": {"intrinsic": 1.21, "Bader": 2.35}, "dipole_moment_D": 1.34, "highest_filled_level_eV": -6.97, "orbital_gap_eV": 6.56, "zero_point_energy_kJ_per_mol": 672.8, "entropy_at_298_K_J_per_mol_K": 498, "strongest_harmonic_infrared_bands_[cm⁻¹,km/mol]": [[617, 84], [716, 161], [844, 70], [3012, 66], [3114, 150]], "atoms_Å": "Al 0.000 0.000 0.000; C -2.353 2.143 0.448; C -1.339 2.045 1.580; C -1.304 3.340 2.379; C 0.043 1.668 1.036; H -3.347 2.413 0.813; H -2.459 1.193 -0.091; H -2.046 2.901 -0.279; H -1.672 1.246 2.255; H -0.598 3.272 3.208; H -0.989 4.172 1.742; H -2.287 3.587 2.790; H 0.757 1.581 1.864; H 0.420 2.488 0.410; C -2.509 -1.761 -1.330; C -1.574 -2.520 -0.399; C -0.500 -3.252 -1.192; C -0.961 -1.584 0.645; H -1.950 -1.024 -1.918; H -3.285 -1.232 -0.770; H -3.004 -2.430 -2.037; H -2.173 -3.276 0.124; H 0.121 -2.545 -1.746; H -0.945 -3.947 -1.908; H 0.152 -3.827 -0.530; H -0.282 -2.149 1.299; H -1.747 -1.208 1.314; O 0.818 -0.109 -1.497; H 1.301 0.622 -1.873"}}, {"species": "isobutane", "name": "isobutane", "formula": "C4H10", "smiles": "CC(C)C", "spin": "singlet"}], "run_times": ["search over shapes, conformers and spins, with the learned potential OrbMol-v2, 4 runs (3 to 40 atoms): 13 to 460 s each on 4 vCPUs (AMD EPYC).", "PBE0-D3(BJ) relaxations and vibrations, in the DFT code, 2 runs (29 to 40 atoms): 196 to 331 s each on 16 vCPUs (AMD EPYC).", "single points in four functionals, with PBE0's charges and bond orders, in the DFT code, 3 runs (29 to 43 atoms): 130 to 303 s each on 16 vCPUs (AMD EPYC).", "PBE0-D3(BJ) relaxations and vibrations, in the DFT code, 2 runs (3 to 14 atoms): 7 to 44 s each on 4 vCPUs (AMD EPYC).", "single points in four functionals, with PBE0's charges and bond orders, in the DFT code, 2 runs (3 to 14 atoms): 13 to 52 s each on 4 vCPUs (AMD EPYC).", "CCSD(T) in a triple-zeta basis, and MP2 in a quadruple-zeta one, in the DFT code, 3 runs (29 to 43 atoms): 28 to 94 s each on one H200.", "CCSD(T) in a triple-zeta basis, and MP2 in a quadruple-zeta one, in the DFT code (3 atoms): 3 s on 4 vCPUs (AMD EPYC).", "CCSD(T) in a triple-zeta basis, and MP2 in a quadruple-zeta one, in the DFT code (14 atoms): 26 s on 16 vCPUs (AMD EPYC).", "search for the saddle point, with the learned potential OrbMol-v2 (43 atoms): 2,369 s on 4 vCPUs (AMD EPYC).", "PBE0-D3(BJ) saddle search and vibrations, in the DFT code (43 atoms): 322 s on 16 vCPUs (AMD EPYC)."]}